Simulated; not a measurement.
{"subject": "Diffusion of one Zr adatom on Zn(0001)", "series": ["Adatoms on Zn(0001), in which the adatom changes", "Zr adatoms on metals' close-packed faces, in which the substrate's metal changes"], "substrate": "The cell has Zn₆₄ and one adatom, in 10.38 × 10.38 Å at 60°, and is 22.8 Å high. It was cut from the hcp crystal (a = 2.594 Å in r²SCAN+rVV10, and r²SCAN+rVV10's c/a of 1.881), with close-packed rows along x, and its lowest 32 atoms are held. The clean slab was relaxed in each semilocal method, also from one random shake, which found nothing lower by over 0.02 eV. No other reconstruction was tried, whatever the real face does.", "method": {"r²SCAN+rVV10": "Plane-wave PAW in the DFT code, with a cutoff of 450 eV (the middle of a smooth one), 3 × 3 k-points centred on Γ, Gaussian smearing of 0.15 eV extrapolated to zero, and a dipole correction. Spin is collinear, with a free moment. Each site and saddle is converged to 0.03 eV/Å on DFT's own forces, and each saddle's DFT curvature along its path is negative or nearly zero, unless a doubt says otherwise. Forces had an SCF tolerance of 1e-6 eV an atom, which is looser than the default. Each energy had the default, and the program's search for lower electronic states.", "PBEsol": "Converged in the same way at its own lattice constant (+0.1%), with a cutoff of 420 eV. Its points began at r²SCAN+rVV10's, and it had no search of its own for other sites or paths.", "RPBE": "Converged in the same way at its own lattice constant (+3.2%), with a cutoff of 420 eV. r²SCAN+rVV10's points didn't give its barriers, so it had a search of its own, from those paths.", "search": "The learned potential PET-MAD-S v1.6.0, corrected to this case's 15 r²SCAN+rVV10 points, proposed the structures. From 6 unlike places it found 1 site and traced 1 path between sites. Exchange with the surface's atoms isn't covered. Every energy here is DFT's, but which sites a saddle joins, and the stability of each point in other directions, rest on that corrected potential.", "left_out": "The energies have no zero-point or thermal part, and no spin–orbit coupling. The cell is neutral, and the surface has no defects but those named."}, "known_errors": ["Against 87 measured barriers on flat faces, mostly of metals, r²SCAN+rVV10's median error is 26% (0.08 eV), more often too high than too low, which misses our mark of 20%. Between cases that share an adatom or a substrate and differ by over 0.1 eV, it has the right order in 169 of 186 pairs, with a mean error of 47% of the mean difference. The measurements have errors too, and those of different laboratories sometimes differ severalfold. On the 67 that all three have, the median errors are 25% in r²SCAN+rVV10, 26% in PBEsol and 19% in RPBE.", "Against 26 measured adsorption energies of metal atoms, nearly all on metals, r²SCAN+rVV10's median error is 26% (0.53 eV; always guessing the measured median gives 15%), and it binds too strongly in 21. That misses our mark of 10%.", "A harder search from other starts, begun on another potential, was made for 24 random cases of this sort. It changed none of 31 barriers by over 0.03 eV, and 2 more had a value in only one of the searches. Rearranged structures are only met by chance, and it met one over 0.1 eV below the usual search's lowest in 1 of those cases. In one its lowest site was 1.6 eV (20%) higher.", "In 15 random cases on flat metals, two more layers with a finer k-mesh and more vacuum changed barriers by a mean of 0.01 eV (2% of their mean size) and at most 0.03 eV, and adsorption energies by a mean of 0.04 eV (1% or less of their mean size) and at most 0.14 eV. In 1 case the larger cell gave no barrier. In one more the two cells' lowest sites were unlike structures, 2.8 eV apart.", "In 11 random cases on flat metals, a wider cell changed barriers by a mean of 0.01 eV (3% of their mean size) and at most 0.07 eV, and adsorption energies by a mean of 0.04 eV (1% of their mean size) and at most 0.11 eV. In one more the two cells' lowest sites were unlike structures, 1.1 eV apart."], "meanings": "An adsorption energy is from the clean slab and the free atom, and is negative where the atom binds. A barrier for hopping is the highest saddle on the lowest route that was found from the adatom's lowest site to a copy of it, less that site's energy. A structure counts as rearranged, and not as a site, if an atom of the slab has left its place, or if the adatom lies over 2 Å below where it would touch the slab from above (by covalent radii).", "energies_eV": {"barrier for hopping, in the easiest direction": {"r²SCAN+rVV10": 0.877, "PBEsol": 0.967, "RPBE": 0.885}, "adsorption energy": {"r²SCAN+rVV10": -3.662, "PBEsol": -4.482, "RPBE": -3.633}}, "agreement_between_methods": ["The barrier for hopping spans 0.090 eV among these 3 methods, or 10% of their mean size.", "The adsorption energy spans 0.849 eV among these 3 methods, or 22% of their mean size.", "They agree on the sign of each energy that more than one of them gives."], "rates_per_second": {"about": "At 25, 100, 250 and 400 °C, for crossing one copy of that saddle from the site that its barrier counts from, by transition-state theory with no tunnelling or recrossing. The prefactors haven't been checked against measurements, and an error of 0.1 eV in a barrier changes a rate 49-fold at 25 °C and 5.6-fold at 400 °C.", "hopping, in the easiest direction": {"prefactor": "6.2e12, 7.8e12, 1.1e13, 1.4e13 (assumed to be kT/h, so these rates may be tenfold off or more)", "r²SCAN+rVV10": "9.3e-3, 1.1e1, 3.9e4, 3.8e6", "PBEsol": "2.8e-4, 6.8e-1, 5.3e3, 8.1e5", "RPBE": "6.8e-3, 8.7e0, 3.2e4, 3.3e6", "fastest_over_slowest": "33, 16, 7.4, 4.7"}}, "routes_in_r²SCAN+rVV10": {"barrier for hopping, in the easiest direction": "Routes of this height span the whole plane. On the corrected potential one of them has 1 move, of 2.6 Å, and advances by (-2.6, 0.0) Å."}, "sites_and_saddles_in_r²SCAN+rVV10": {"lowest site": {"nearest_neighbours_A": "1 Zn at 2.52, 6 Zn at 2.87", "height_over_the_clean_slab's_outermost_atom_A": 1.8, "most_displaced_atom_of_the_slab": "Zn, by 0.72 Å", "adatom's_Bader_charge_e": 1.06, "adatom's_Hirshfeld_moment_muB": 0.0, "change_in_the_work_function_eV": -0.82, "atoms_around_the_adatom_A": "Zr 0.00 0.00 0.00; Zn 0.01 0.00 -2.52; Zn 1.28 2.22 -1.29; Zn 1.28 -2.22 -1.29; Zn 2.56 0.00 -1.29; Zn -1.28 -2.22 -1.30; Zn -1.28 2.22 -1.30; Zn -2.56 0.00 -1.30"}, "saddle of the hop": {"energy_over_the_lowest_site_eV": 0.877, "place": "0.2 Å from an fcc hollow (above no atom of the second layer)", "nearest_neighbours_A": "1 Zn at 2.65, 2 Zn at 2.70, 1 Zn at 3.12, 1 Zn at 3.13", "height_over_the_clean_slab's_outermost_atom_A": 1.87, "most_displaced_atom_of_the_slab": "Zn, by 0.52 Å", "adatom's_Bader_charge_e": 0.82, "adatom's_Hirshfeld_moment_muB": 1.84, "cell's_moment_muB": 2.36, "change_in_the_work_function_eV": -0.7, "adatom's_rough_share_of_the_motion_along_the_path": 0.48, "atoms_around_the_adatom_A": "Zr 0.00 0.00 0.00; Zn -1.20 0.70 -2.26; Zn 0.17 -1.66 -2.12; Zn 1.52 0.69 -2.12; Zn -2.35 -1.54 -1.36; Zn 0.17 2.81 -1.37; Zn 2.73 -1.57 -1.55"}}, "in_the_other_searches": {"RPBE": {"lowest site": {"place": "the site atop an atom", "nearest_neighbours_A": "1 Zn at 2.58, 6 Zn at 2.91", "size_of_the_adatom's_moment_muB": 0.0}, "saddle of the easiest hop": {"nearest_neighbours_A": "1 Zn at 2.68, 2 Zn at 2.73, 2 Zn at 2.91", "size_of_the_adatom's_moment_muB": 0.46}}}, "clean_surface": {"work_function_eV": {"r²SCAN+rVV10": 3.97, "PBEsol": 3.94, "RPBE": 3.68}, "top_layer's_d_band_centre_from_the_Fermi_level_eV": {"r²SCAN+rVV10": {"Zn": -7.55}}}, "free_atom": {"moment_muB": {"r²SCAN+rVV10": 4.0, "PBEsol": 4.0, "RPBE": 2.0}, "note": "Each is that method's lowest state, while the real atom has 2 unpaired electrons (by ASE's table)."}, "run_times": ["r²SCAN+rVV10 relaxation of a bulk metal in the DFT code (2 atoms): 10 s on 8 vCPUs (AMD EPYC).", "r²SCAN+rVV10 relaxation of a clean slab (64 atoms): 138 s on 16 vCPUs (AMD EPYC).", "search for sites and paths on the learned potential PET-MAD-S v1.6.0 (65 atoms): 110 s on 8 vCPUs (AMD EPYC).", "r²SCAN+rVV10 single points that steer the search in the DFT code, 6 runs (65 atoms): 10 to 18 s each on one H100.", "search for sites and paths on the learned potential PET-MAD-S v1.6.0, corrected to the DFT points so far, 7 runs (65 atoms): 120 to 356 s each on 8 vCPUs (AMD EPYC, Intel Xeon).", "r²SCAN+rVV10 points that settle a minimum, and its search for lower states, in the DFT code (65 atoms): 56 s on one H100.", "r²SCAN+rVV10 points that settle a saddle, and its search for lower states, in the DFT code (65 atoms): 51 s on one H100.", "r²SCAN+rVV10 single point of a clean slab, with the search for lower states, in the DFT code (64 atoms): 156 s on 16 vCPUs (AMD EPYC).", "r²SCAN+rVV10 states of a free atom in the DFT code (1 atoms): 291 s on 8 vCPUs (AMD EPYC).", "PBEsol relaxation of a bulk metal in the DFT code (2 atoms): 8 s on 8 vCPUs (AMD EPYC).", "PBEsol relaxation of a clean slab, 2 runs (64 atoms): 14 to 156 s each on 16 vCPUs (AMD EPYC).", "PBEsol single point of a clean slab, with the search for lower states, in the DFT code (64 atoms): 84 s on 16 vCPUs (AMD EPYC).", "PBEsol states of a free atom in the DFT code (1 atoms): 100 s on 8 vCPUs (AMD EPYC).", "PBEsol points that settle a minimum, and its search for lower states, in the DFT code (65 atoms): 34 s on one H100.", "PBEsol points that settle a saddle, and its search for lower states, in the DFT code (65 atoms): 88 s on one H100.", "RPBE relaxation of a bulk metal in the DFT code (2 atoms): 8 s on 8 vCPUs (AMD EPYC).", "RPBE relaxation of a clean slab, 2 runs (64 atoms): 20 to 102 s each on 16 vCPUs (AMD EPYC, Intel Xeon).", "RPBE single point of a clean slab, with the search for lower states, in the DFT code (64 atoms): 134 s on 16 vCPUs (Intel Xeon).", "RPBE states of a free atom in the DFT code (1 atoms): 22 s on 8 vCPUs (AMD EPYC).", "RPBE points that settle a minimum, and its search for lower states, in the DFT code, 2 runs (65 atoms): 31 to 43 s each on one H100.", "RPBE points that settle a saddle, and its search for lower states, in the DFT code, 2 runs (65 atoms): 40 to 65 s each on one H100.", "RPBE single points that steer the search in the DFT code, 4 runs (65 atoms): 9 to 16 s each on one H100."]}